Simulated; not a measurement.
{"formula": "Fe3Si", "space_group": "Fm-3m", "property": "dilute substitutional solute", "of": {"solute": "Sb"}, "method": {"name": "r²SCAN supercell, relaxed in a fixed cell and corrected for its strain", "program": "dft", "known_error": "In pure non-magnetic metals, plain r²SCAN missed 22 measured heats of solution by 0.13 eV on average and up to 0.5, 32 changes of volume by 0.6 Å³ and up to 3.8, with transition metals' the worst, and 18 bindings with a vacancy by 0.07 eV and up to 0.2, and all three heats at saturation were 0.3 to 0.7 eV too high; no compound was checked; no magnet was checked in this functional."}, "notes": ["One atom of Sb took the place of one of Si or Fe in a ferromagnetic supercell of 64 atoms that repeats every 9.7 Å, and the atoms were relaxed in the fixed cell. Each of three unlike sites was calculated.", "An element's sites are numbered in the order in which the structure lists them.", "The remaining notes are on the crystal's structure and ground state.", "A real form can lie above another if it is made at high pressure or temperature. DFT can also misrank two forms, as r²SCAN puts rutile above anatase, and hcp Co above bcc.", "r²SCAN puts the magnetic metals Cr, Fe and Co too low in energy beside many of their compounds, so one that has been made can seem unstable, most of all where that element is among its competing phases.", "r²SCAN can give a metal moments that are too large, or that the real one lacks, and can choose the wrong order."], "values": {"replaces": "Si", "heat_of_solution_from_its_element_eV": 1.27, "chemical_potential_of_the_replaced_atom_for_that_heat_from_its_element_eV": -0.62, "heat_of_solution_at_saturation_eV": 1.27, "change_of_volume_Å3_per_solute_atom": 10.4}, "structure": {"cell": {"a": 5.621}, "sites": [["Fe", "4a", 0, 0, 0], ["Fe", "8c", 0.25, 0.25, 0.25], ["Si", "4b", 0.5, 0.5, 0.5]], "relaxed_in": "r²SCAN", "starting_structure": "a measured one from the Crystallography Open Database"}, "ground_state": {"method": "r²SCAN", "program": "dft", "energy_above_hull_meV_per_atom": 15, "magnetic_order": "ferromagnetic"}, "notes_on_the_results": {"notes": ["Its heat of solution on Si is 1.27 eV, counted from rhombohedral Sb (space group R-3m). That is for the growth of the host that favours the solute most, with a chemical potential, counted from the element at 0 K, of −0.62 eV for Si, in equilibrium with solid Fe₅Si from Alexandria. The heat would be 2.69 eV on Fe2 and 3.23 eV on Fe1, in the growth that favours each. So those differences needn't be site preferences. The Sb prefers the site of Si to that of Fe2 by 1.49 eV where the host is grown poorest in Si, and the site of Si to that of Fe2 by 1.23 eV where it is poorest in Fe. None of the compounds of Sb that were calculated would form first in that growth, so the heat at saturation is the same. The higher the heat at saturation, the less dissolves.", "With the Sb on Si, relaxing moves the nearest atoms: 14 Fe by 0.06 Å outwards on average. The Sb stays on the site, and as nearest neighbours has 14 Fe at 2.52 to 2.84 Å. By the cell's stress and the host's bulk modulus, each atom of Sb would swell the crystal by 10.4 Å³, or 94% of a mean atom's volume. For the fixed cell's strain, 0.05 eV has been taken off its energy there. For a large misfit, larger cells changed the heats by up to 0.2 eV in our three tests, and may change them by more. The Sb has next to no moment. It changes the crystal's net moment by −0.80 μB.", "On Fe2 the Sb would change the volume by +16.2 Å³, and has 10 Fe at 2.52 to 2.77 Å and 4 Si at 2.71 Å. On Fe1 it would change the volume by +6.7 Å³, and has 8 Fe at 2.49 Å and 6 Si at 2.88 Å.", "No site between the atoms was calculated. Each cell was relaxed again after the Sb had been pushed 0.3 Å off its place, so that no symmetry could hold it. That gained no more than 0.02 eV. A lower form may still have been missed. Zero-point motion and the entropy of vibrations are left out.", "The remaining notes are on the crystal's structure and ground state.", "The crystal lies 15 meV per atom above another structure of this formula, one from our own calculations in space group Pm-3n."]}, "run_times": {"this_property": ["Choice of a supercell: 3 s on 16 vCPUs (AMD EPYC).", "r²SCAN single point, 3 runs (4 atoms, 3,456 k-points, spin-polarised): 7 to 11 s each on 4 vCPUs (AMD EPYC), summing to 29 s.", "r²SCAN single point, 3 runs (64 atoms, 6×6×6 k-mesh, spin-polarised): 83 s to 2.2 min each on 16 vCPUs (AMD EPYC), summing to 5.8 min.", "r²SCAN relaxation in a fixed cell, 9 runs (64 atoms, 3×3×3 k-mesh, spin-polarised): from 26 s (4 steps) to 10 min (9 steps) on 16 vCPUs (AMD EPYC), summing to 21 min.", "Together these used 7.2 vCPU-hours.", "Its runs, timed or not, include those on the perfect crystal, but not any shared ones behind its elements' energies and its competing phases."]}}